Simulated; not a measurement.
{"case": "Se in place of As at the interface of Pd(001) on GaAs(001)", "method": "The results below are calculated by density functional theory, and not measured. Each follows the name of its functional. The learned potential PET-MAD relaxed 64 starting structures. From its lowest and displacements of the best, r²SCAN in our DFT code (PAW, 500 eV, Gaussian smearing of 0.1 eV) relaxed 13 to 0.02 eV/Å on a shifted 3×3 k-mesh, and gave the listed sites' values on 5×5. The slab has a dipole correction. Its two ends are held, at the distance that PET-MAD's relaxation or else the clean cell gave, unless r²SCAN's stress across it was over 0.3 GPa and so reset that. HSE06, also in our DFT code, ran on the whole cell at r²SCAN's structures. Its value is its difference from r²SCAN on 2×2, added to r²SCAN's. Taking that on 2×2 with another shift instead moves the energies and shifts that are given by up to 0.05 eV. For 3 of HSE06's sites our DFT code warned that a state with a gap or unpaired electrons might lie lower, which wasn't pursued. Band edges are the bulk crystal's in the same functional, placed in the cell by the potential at its atoms. For the lower density, only each region's lowest site, and any undistorted rival of a distorted one, were relaxed again by r²SCAN in a wider cell, with spin where they had it and values on 3×3. The meshes leave a change of under about 0.03 eV between the densities unresolved. A site has spin only where a moment is given. Nothing has spin–orbit coupling.", "check_against_measurements": "Too few measurements were found to check this method on compounds: r²SCAN missed 5 measured shifts of the barrier, all but one by hydrogen at an unknown density, by 0.06 eV (root mean square), against 0.14 eV for guessing no change. At contacts on Si and Ge the same method failed its checks of both segregation energies and shifts. No measurement tested a segregation or partition energy at a contact on a compound, which site is lowest, the barriers themselves, or any value in HSE06 or at the lower density.", "numerical_checks": "In 24 cases at contacts, r²SCAN single points in VASP came within 0.08 eV of our DFT code's for one segregation energy each and any shift, and a finer k-mesh moved those by up to 0.04 eV. A longer search found no lower site for that energy but for a form of Se in Si that only a dense sheet can take. A slab thinner by a fifth moved four dopants' energies at one contact by up to 0.07 eV from the semiconductor's interior and 0.13 eV from the metal's.", "limits": "This is one ordered interface at 0 K, with one dopant atom in each cell. It has no steps, dislocations, vacancies, clusters or second phases, which can dominate a real sample, and nothing tests whether so much of the dopant would dissolve.", "interface": "Calculated figures here are r²SCAN's, unless another method is named. Pd (fcc, space group Fm-3m, with a = 3.91 Å before straining) is laid with its (001) face on GaAs(001), and its [1 0 0] direction along the semiconductor's [1 1 0]. The semiconductor has r²SCAN's own lattice, and the contact is strained to fit it, by +2.5% both along that direction and across it. This orientation was picked because it fits a small cell, and needn't be the one in which a real film grows. The GaAs ends in a plane of 4 Ga. The next plane has 8 Pd, and the one over it 8 Pd. The bonds from the semiconductor to the contact, up to 1.2 times the sum of the covalent radii, are 16 Ga–Pd of 2.49 to 2.51 Å and 2 As–Pd of 2.73 Å. The slab has 30 Å of the semiconductor under 15 Å of the contact. The contact's far face is held on the strained crystal's sites, and is bare. The clean slab is calculated without spin, though r²SCAN would give the contact moments of up to 0.5 μB an atom, which the real metal lacks. Hydrogen closes 6 of the 8 bonds of the semiconductor's far face, and lone pairs fill the rest. The learned potential PET-MAD searched over where each crystal ends and how the two lie, with single atoms of Pd added or removed, and r²SCAN relaxed 3 of its lowest structures. The lowest that stayed abrupt was taken, with chemical potentials in the middle of their range. Short anneals with that potential then found no lower arrangement of the same atoms. The search may have missed a lower structure, and kept only abrupt ones, so any mixing or further reaction of the two crystals is left out. The structure wasn't compared with a measured one.", "definitions": "The segregation energy is that of the cell with Se on the lowest site found at the interface, less that with it on the lowest found in one side's interior, both in place of As. It is negative where the dopant prefers the interface, which reaches from about 5.2 Å under the boundary to 3.6 Å over it. The boundary is the height at which GaAs, below, meets Pd. The energies in sites count from that lowest site at the interface. Every cell is neutral and has one dopant, so in an interior too the dopants form a sheet. Its carriers can pass to the other side, 1 to 2 nm away, so that reference isn't a bulk crystal's at a set Fermi level. The shift is the doped cell's barrier for electrons less the clean cell's, from the electrostatic potential at the deep atoms of each side, so that it includes any band bending in the first 1 to 2 nm. The barrier for holes changes by as much the other way. A barrier lies between the Fermi level and a band edge of bulk GaAs, and is negative where the Fermi level is in that band. It wasn't tried in place of Ga or Pd or as an interstitial, where it may lie lower.", "warnings": ["HSE06 had a coarse k-mesh here, on which other contacts' shifts were up to about 0.1 eV off.", "Inside GaAs the dopant trades some charge with Pd, which lowers that reference by an amount that depends on its depth and density.", "Some of these results are doubtful; see the notes after them."], "dopant_density_in_1e14_per_cm2": 1.56, "segregation_energy_eV": {"from the interior of GaAs": {"r2SCAN": -1.08, "HSE06": -1.13}}, "electron_barrier_shift_eV": {"r2SCAN": -0.16, "HSE06": -0.22}, "lowest_site_at_the_interface": {"relaxed_in": "r2SCAN", "place": "the second atomic layer of GaAs", "sort": "in place of As", "height_over_the_boundary_A": -2.5, "neighbours": "4 Ga at 2.49 to 2.61 Å", "replaces_atom": 81}, "barriers_eV": {"r2SCAN": {"clean": {"for electrons": 0.55, "for holes": 0.41}, "doped": {"for electrons": 0.39, "for holes": 0.57}}, "HSE06": {"clean": {"for electrons": 0.79, "for holes": 0.56}, "doped": {"for electrons": 0.57, "for holes": 0.78}}}, "at_a_lower_density_in_r2SCAN": {"dopant_density_in_1e14_per_cm2": 0.78, "segregation_energy_eV": {"from the interior of GaAs": -0.85}, "electron_barrier_shift_eV": -0.08, "neighbours_at_the_interface": "4 Ga at 2.48 to 2.59 Å"}, "sites": [{"relaxed_in": "r2SCAN", "place": "the interior of GaAs", "sort": "in place of As", "height_over_the_boundary_A": -16.4, "neighbours": "4 Ga at 2.56 to 2.57 Å", "replaces_atom": 38, "counts_as_the_interface": false, "energy_eV": {"r2SCAN": 1.08, "HSE06": 1.13}, "raises_the_upper_ends_levels_against_the_lowers_by_eV": {"r2SCAN": 1.15}}, {"relaxed_in": "r2SCAN", "place": "the eighth atomic layer of GaAs", "sort": "in place of As", "height_over_the_boundary_A": -10.7, "neighbours": "4 Ga at 2.54 to 2.59 Å", "replaces_atom": 42, "counts_as_the_interface": false, "energy_eV": {"r2SCAN": 0.84}, "raises_the_upper_ends_levels_against_the_lowers_by_eV": {"r2SCAN": 1.06}}, {"relaxed_in": "r2SCAN", "place": "the fourth atomic layer of GaAs", "sort": "in place of As", "height_over_the_boundary_A": -5.1, "neighbours": "4 Ga at 2.53 to 2.65 Å", "replaces_atom": 79, "counts_as_the_interface": true, "energy_eV": {"r2SCAN": 0.38, "HSE06": 0.37}, "electron_barrier_shift_eV": {"r2SCAN": -0.58, "HSE06": -0.68}}, {"relaxed_in": "r2SCAN", "place": "the second atomic layer of GaAs", "sort": "in place of As", "height_over_the_boundary_A": -2.5, "neighbours": "4 Ga at 2.49 to 2.61 Å", "replaces_atom": 81, "counts_as_the_interface": true, "energy_eV": {"r2SCAN": 0.0, "HSE06": 0.0}, "electron_barrier_shift_eV": {"r2SCAN": -0.16, "HSE06": -0.22}}], "change_in_an_electrons_potential_energy": {"about": "In r²SCAN, with the dopant on that lowest site: the median over the other atoms in slices of 4 Å, against the deep atoms of GaAs.", "height_over_the_boundary_A": [-30, -26, -22, -18, -14, -10, -6, -2, 2, 6, 9, 14], "eV": [0.0, 0.0, 0.0, 0.0, 0.0, 0.0, -0.01, 0.04, 0.15, 0.17, 0.16, 0.16]}, "structures": {"about": "Cartesian positions in Å, both relaxed in r²SCAN. The doped one has the lowest site at the interface, and began from PET-MAD's relaxed structure. Atoms count from 1.", "cell": [[8.0141, 0.0, 0.0], [0.0, 8.0141, 0.0], [0.0, 0.0, 60.3954]], "boundary_z": 38.11, "held_atoms": [1, 2, 8, 9, 15, 16, 22, 23, 29, 30, 31, 32, 33, 34, 123, 124, 129, 130, 135, 136, 141, 142, 147, 148, 153, 154, 159, 160, 165, 166], "clean": ["As 1.993 0.056 7.398", "Ga 4.170 4.029 9.005", "As 3.997 6.028 10.418", "Ga 6.000 1.987 11.835", "As 6.000 4.011 13.237", "Ga 8.012 0.005 14.670", "As 8.003 2.008 16.088", "As 1.992 3.876 7.787", "Ga 3.823 0.022 9.005", "As 3.997 2.021 10.418", "Ga 6.000 6.035 11.837", "As 6.000 0.005 13.268", "Ga 7.995 4.012 14.670", "As 8.003 6.015 16.088", "As 6.001 7.883 7.787", "Ga 7.829 4.029 9.005", "As 8.004 6.028 10.418", "Ga 1.993 2.028 11.837", "As 1.993 4.012 13.269", "Ga 3.988 0.005 14.670", "As 3.997 2.009 16.088", "As 6.000 4.062 7.398", "Ga 0.164 0.022 9.005", "As 8.004 2.021 10.418", "Ga 1.993 5.994 11.836", "As 1.993 0.004 13.238", "Ga 4.006 4.012 14.670", "As 3.997 6.016 16.088", "H 1.991 6.561 7.277", "H 1.995 4.652 6.500", "H 1.991 2.508 7.155", "H 6.002 6.514 7.157", "H 6.001 0.644 6.500", "H 6.000 2.554 7.277", "Ga 1.993 6.013 17.504", "As 1.993 0.005 18.920", "Ga 3.997 4.012 20.340", "As 3.995 6.015 21.758", "Ga 6.001 2.008 23.172", "As 6.001 4.011 24.589", "Ga 8.000 0.004 26.012", "As 7.997 2.008 27.430", "Ga 1.994 6.014 28.832", "As 1.994 0.004 30.244", "Ga 3.975 4.011 31.685", "Ga 1.993 2.011 17.505", "As 1.993 4.012 18.924", "Ga 3.995 0.005 20.340", "As 3.995 2.008 21.758", "Ga 6.001 6.015 23.173", "As 6.001 0.004 24.589", "Ga 7.999 4.011 26.012", "As 7.997 6.015 27.430", "Ga 1.994 2.008 28.832", "As 1.994 4.011 30.244", "Ga 3.975 0.004 31.685", "Ga 6.000 6.018 17.506", "As 6.000 0.005 18.926", "Ga 8.004 4.012 20.340", "As 8.006 6.015 21.758", "Ga 1.994 2.008 23.179", "As 1.994 4.011 24.599", "Ga 4.002 0.004 26.012", "As 4.005 2.008 27.430", "Ga 6.001 6.015 28.863", "As 6.001 0.004 30.288", "Ga 0.013 4.011 31.685", "Ga 6.000 2.006 17.506", "As 6.000 4.012 18.922", "Ga 8.006 0.005 20.340", "As 8.006 2.008 21.758", "Ga 1.994 6.015 23.179", "As 1.994 0.004 24.598", "Ga 4.002 4.011 26.012", "As 4.005 6.015 27.430", "Ga 6.001 2.008 28.863", "As 6.001 4.011 30.288", "Ga 0.013 0.004 31.685", "As 3.958 6.014 33.103", "Ga 6.001 2.007 34.446", "As 6.001 4.011 35.834", "Ga 7.901 0.003 37.393", "Pd 1.994 4.010 38.749", "Pd 0.041 4.011 40.828", "Pd 6.001 4.011 42.706", "Pd 7.985 2.007 38.900", "Pd 6.001 2.007 40.862", "Pd 3.982 2.007 42.709", "As 3.958 2.007 33.103", "Ga 6.001 6.014 34.446", "As 6.001 0.004 35.834", "Ga 7.901 4.011 37.393", "Pd 1.994 0.004 38.749", "Pd 0.041 0.004 40.828", "Pd 6.001 0.004 42.706", "Pd 7.985 6.014 38.901", "Pd 6.001 6.014 40.862", "Pd 3.982 6.014 42.709", "As 0.030 6.014 33.103", "Ga 1.994 2.007 34.602", "As 1.994 4.011 36.028", "Ga 4.101 0.003 37.393", "Pd 6.001 4.011 38.994", "Pd 3.948 4.011 40.828", "Pd 1.994 4.011 42.726", "Pd 4.018 2.007 38.900", "Pd 1.994 2.007 40.792", "Pd 0.006 2.007 42.709", "As 0.030 2.007 33.103", "Ga 1.994 6.014 34.602", "As 1.994 0.004 36.028", "Ga 4.101 4.011 37.393", "Pd 6.001 0.004 38.994", "Pd 3.948 0.004 40.828", "Pd 1.994 0.004 42.726", "Pd 4.018 6.014 38.901", "Pd 1.994 6.014 40.792", "Pd 0.006 6.014 42.709", "Pd 8.005 4.010 44.576", "Pd 6.001 4.010 46.434", "Pd 4.000 4.010 48.311", "Pd 1.995 4.010 50.174", "Pd 8.005 4.010 52.024", "Pd 6.000 4.010 53.895", "Pd 6.001 2.007 44.566", "Pd 4.003 2.007 46.442", "Pd 1.994 2.007 48.308", "Pd 8.005 2.006 50.171", "Pd 6.001 2.006 52.024", "Pd 3.997 2.006 53.895", "Pd 8.005 0.003 44.576", "Pd 6.001 0.003 46.434", "Pd 4.000 0.003 48.311", "Pd 1.995 0.003 50.174", "Pd 8.005 0.003 52.024", "Pd 6.000 0.003 53.895", "Pd 6.001 6.014 44.566", "Pd 4.003 6.014 46.442", "Pd 1.994 6.014 48.308", "Pd 8.005 6.014 50.171", "Pd 6.001 6.013 52.024", "Pd 3.997 6.013 53.895", "Pd 3.998 4.010 44.576", "Pd 1.994 4.010 46.443", "Pd 8.003 4.010 48.311", "Pd 6.002 4.010 50.176", "Pd 3.998 4.010 52.024", "Pd 1.993 4.010 53.895", "Pd 1.994 2.007 44.590", "Pd 8.000 2.007 46.442", "Pd 6.002 2.007 48.309", "Pd 3.998 2.006 50.171", "Pd 1.994 2.006 52.024", "Pd 8.004 2.006 53.895", "Pd 3.998 0.003 44.576", "Pd 1.994 0.003 46.443", "Pd 8.003 0.003 48.311", "Pd 6.002 0.003 50.176", "Pd 3.998 0.003 52.024", "Pd 1.993 0.003 53.895", "Pd 1.994 6.014 44.590", "Pd 8.000 6.014 46.442", "Pd 6.002 6.014 48.309", "Pd 3.998 6.014 50.171", "Pd 1.994 6.013 52.024", "Pd 8.004 6.013 53.895"], "doped": ["As 1.993 0.056 7.291", "Ga 4.170 4.029 8.898", "As 3.997 6.028 10.311", "Ga 6.001 1.987 11.729", "As 6.001 4.010 13.131", "Ga 8.013 0.005 14.564", "As 8.004 2.008 15.982", "As 1.992 3.876 7.679", "Ga 3.823 0.022 8.898", "As 3.997 2.021 10.311", "Ga 6.000 6.035 11.730", "As 6.001 0.004 13.162", "Ga 7.995 4.012 14.564", "As 8.004 6.015 15.982", "As 6.001 7.883 7.680", "Ga 7.829 4.029 8.898", "As 8.004 6.028 10.311", "Ga 1.994 2.027 11.730", "As 1.994 4.011 13.162", "Ga 3.989 0.005 14.564", "As 3.998 2.008 15.982", "As 6.000 4.062 7.291", "Ga 0.164 0.022 8.898", "As 8.004 2.021 10.311", "Ga 1.993 5.994 11.729", "As 1.994 0.003 13.131", "Ga 4.006 4.012 14.564", "As 3.998 6.015 15.982", "H 1.991 6.561 7.170", "H 1.995 4.652 6.393", "H 1.991 2.508 7.048", "H 6.002 6.514 7.050", "H 6.001 0.644 6.393", "H 6.000 2.554 7.170", "Ga 1.994 6.013 17.398", "As 1.994 0.004 18.814", "Ga 3.997 4.011 20.235", "As 3.995 6.015 21.653", "Ga 6.001 2.007 23.066", "As 6.001 4.011 24.482", "Ga 7.998 0.004 25.906", "As 7.994 2.007 27.325", "Ga 1.994 6.013 28.720", "As 1.994 0.003 30.128", "Ga 3.967 4.010 31.578", "Ga 1.994 2.010 17.399", "As 1.994 4.012 18.818", "Ga 3.995 0.004 20.235", "As 3.995 2.008 21.653", "Ga 6.001 6.015 23.066", "As 6.001 0.004 24.482", "Ga 7.997 4.011 25.907", "As 7.993 6.015 27.325", "Ga 1.994 2.008 28.720", "As 1.994 4.011 30.129", "Ga 3.963 0.003 31.582", "Ga 6.001 6.018 17.401", "As 6.001 0.005 18.821", "Ga 8.005 4.011 20.235", "As 8.007 6.015 21.653", "Ga 1.994 2.008 23.076", "As 1.994 4.011 24.496", "Ga 4.004 0.004 25.906", "As 4.009 2.007 27.325", "Ga 6.001 6.016 28.765", "As 6.001 0.003 30.195", "Ga 0.021 4.010 31.578", "Ga 6.001 2.006 17.400", "As 6.001 4.011 18.817", "Ga 8.007 0.004 20.235", "As 8.007 2.008 21.653", "Ga 1.994 6.014 23.076", "As 1.994 0.004 24.495", "Ga 4.005 4.011 25.907", "As 4.009 6.015 27.325", "Ga 6.001 2.005 28.765", "As 6.001 4.010 30.191", "Ga 0.026 0.003 31.581", "As 3.924 6.011 33.000", "Ga 6.002 1.934 34.258", "Se 6.002 4.010 35.626", "Ga 7.871 0.002 37.363", "Pd 1.995 4.010 38.758", "Pd 0.046 4.010 40.819", "Pd 6.002 4.010 42.698", "Pd 7.977 1.997 38.878", "Pd 6.002 2.001 40.861", "Pd 3.983 2.006 42.708", "As 3.924 2.009 33.000", "Ga 6.002 6.088 34.258", "As 6.002 0.003 35.746", "Ga 7.887 4.010 37.426", "Pd 1.995 0.002 38.707", "Pd 0.054 0.003 40.816", "Pd 6.002 0.003 42.702", "Pd 7.977 6.022 38.878", "Pd 6.002 6.018 40.861", "Pd 3.983 6.013 42.708", "As 0.065 6.011 33.000", "Ga 1.994 2.005 34.569", "As 1.995 4.010 35.993", "Ga 4.133 0.003 37.363", "Pd 6.002 4.010 39.028", "Pd 3.943 4.010 40.819", "Pd 1.995 4.010 42.718", "Pd 4.026 1.997 38.878", "Pd 1.995 1.999 40.779", "Pd 0.007 2.006 42.708", "As 0.064 2.009 33.000", "Ga 1.994 6.015 34.569", "As 1.995 0.003 35.997", "Ga 4.118 4.010 37.426", "Pd 6.002 0.003 39.018", "Pd 3.936 0.003 40.816", "Pd 1.995 0.002 42.719", "Pd 4.027 6.022 38.878", "Pd 1.995 6.020 40.779", "Pd 0.007 6.013 42.708", "Pd 8.007 4.010 44.574", "Pd 6.002 4.010 46.432", "Pd 4.001 4.010 48.311", "Pd 1.995 4.010 50.173", "Pd 8.005 4.010 52.024", "Pd 6.000 4.010 53.895", "Pd 6.002 2.005 44.561", "Pd 4.004 2.007 46.440", "Pd 1.995 2.006 48.309", "Pd 8.004 2.006 50.172", "Pd 6.001 2.006 52.024", "Pd 3.997 2.006 53.895", "Pd 8.009 0.003 44.574", "Pd 6.002 0.003 46.433", "Pd 3.999 0.003 48.311", "Pd 1.995 0.003 50.173", "Pd 8.005 0.003 52.024", "Pd 6.000 0.003 53.895", "Pd 6.002 6.014 44.561", "Pd 4.004 6.013 46.440", "Pd 1.995 6.013 48.309", "Pd 8.004 6.013 50.172", "Pd 6.001 6.013 52.024", "Pd 3.997 6.013 53.895", "Pd 3.996 4.010 44.574", "Pd 1.995 4.010 46.444", "Pd 8.002 4.010 48.311", "Pd 6.002 4.010 50.176", "Pd 3.998 4.010 52.024", "Pd 1.993 4.010 53.895", "Pd 1.995 2.006 44.586", "Pd 7.999 2.007 46.440", "Pd 6.002 2.006 48.310", "Pd 3.998 2.006 50.172", "Pd 1.994 2.006 52.024", "Pd 8.004 2.006 53.895", "Pd 3.994 0.003 44.574", "Pd 1.995 0.003 46.444", "Pd 8.004 0.003 48.311", "Pd 6.002 0.003 50.176", "Pd 3.998 0.003 52.024", "Pd 1.993 0.003 53.895", "Pd 1.995 6.013 44.586", "Pd 7.999 6.013 46.440", "Pd 6.002 6.013 48.310", "Pd 3.998 6.013 50.172", "Pd 1.994 6.013 52.024", "Pd 8.004 6.013 53.895"]}, "notes_on_the_results": {"warnings": ["On some of the other sites r²SCAN's Fermi level reaches a band edge, which limits their shifts.", "In r²SCAN a site about halfway to the interior of GaAs differs from the like site there by −0.23 eV, so that reference depends on its depth or its neighbours.", "In r²SCAN the segregation energy from GaAs changes by +0.23 eV at the lower density, so the main value isn't a lone dopant's."]}, "run_times": ["r²SCAN relaxation in our DFT code, 15 runs (166 atoms): 490 to 2,160 s each on 16 vCPUs (AMD EPYC).", "search of the dopant's sites with the learned potential PET-MAD (166 atoms): 178 s on 16 vCPUs (Intel Xeon).", "r²SCAN single point in our DFT code, 8 runs (166 atoms): 331 to 1,829 s each on 32 vCPUs (AMD EPYC).", "HSE06 single point in our DFT code, 7 runs (166 atoms): 469 to 614 s each on 32 vCPUs (AMD EPYC).", "r²SCAN single point in our DFT code, 8 runs (166 atoms): 162 to 221 s each on 16 vCPUs (AMD EPYC).", "run in our DFT code that needed a larger machine, 4 runs (166 to 332 atoms): 347 to 1,808 s each on 32 vCPUs (AMD EPYC).", "HSE06 single point in our DFT code (166 atoms): 429 s on 60 vCPUs (Intel Xeon).", "r²SCAN relaxation in our DFT code, 3 runs (332 atoms): 1,012 to 1,408 s each on 32 vCPUs (AMD EPYC).", "run in our DFT code that needed a larger machine (332 atoms): 248 s on 60 vCPUs (AMD EPYC).", "r²SCAN single point in our DFT code, 3 runs (332 atoms): 554 to 1,161 s each on 60 vCPUs (AMD EPYC, Intel Xeon).", "r²SCAN band edges of a bulk crystal in our DFT code, 2 runs (2 atoms): 5 to 7 s each on 16 vCPUs (AMD EPYC).", "HSE06 band edges of a bulk crystal in our DFT code (2 atoms): 8 s on 16 vCPUs (AMD EPYC)."]}